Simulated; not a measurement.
{"formula": "ZrTe", "space_group": "P-6m2", "property": "plasma frequency and Fermi velocity", "method": {"name": "r²SCAN", "program": "The DFT code and BoltzTraP2 26.3.1", "known_error": "In our tests on 28 metals, its plasma frequencies missed the measured ones by 13% in the median and were mostly too high, most of all in the magnets Fe and FeSn, at 1.7 and 2.6 times the measured."}, "notes": ["BoltzTraP2 interpolated the bands from 2052 irreducible k-points. The sums over the Fermi surface are at 300 K, without spin–orbit coupling. The plasma frequency is Drude's, unscreened. All electrons are taken to have one mean free path λ, which isn't calculated. Correlations that make electrons heavier are left out."], "caution": "Some of these results are doubtful; see the notes after them.", "structure": {"cell": {"a": 3.806, "c": 3.869}, "sites": [["Zr", "1a", 0, 0, 0], ["Te", "1d", "1/3", "2/3", 0.5]], "relaxed_in": "r²SCAN", "starting_structure": "a measured one from the Crystallography Open Database"}, "values": {"plasma_frequency_eV": 1.02, "rms_fermi_velocity_1e5_m_per_s": 2.76, "resistivity_times_mean_free_path_1e-16_ohm_m2": 156, "lowest_plasma_frequency_eV": 0.93, "highest_plasma_frequency_eV": 1.18, "resistivity_times_mean_free_path_along_best_axis_1e-16_ohm_m2": 129, "resistivity_times_mean_free_path_along_worst_axis_1e-16_ohm_m2": 175}, "ground_state": {"method": "r²SCAN", "program": "dft", "energy_above_hull_meV_per_atom": 0, "magnetic_order": "none"}, "notes_on_the_results": {"notes": ["The plasma frequency is 0.93 eV in the ab plane and 1.18 along c, with a root mean square of 1.02.", "The resistivity times λ is 175 × 10⁻¹⁶ Ω m² in the ab plane and 129 along c, with a harmonic mean of 156.", "These figures aren't quite converged: between the two densest k-meshes that were used, the lowest, the middle and the highest plasma frequency differ by 0.05, 0.05 and 0.07 eV, and their root mean square by 6%.", "In this method it has few carriers, whose number rests on a slight overlap of the bands, so these figures are only rough.", "The remaining notes are on the crystal's structure and ground state.", "The ground state's bands, in r²SCAN, touch or overlap only slightly, and that functional can close a real gap."]}, "run_times": {"this_property": ["r²SCAN single point with band energies, 7 runs (2 atoms, 10×10×10 k-mesh): from 3 s (bands at 133 k-points) to 46 s (bands at 2,052 k-points) on 4 vCPUs, summing to 1.8 min.", "BoltzTraP2, band interpolation and Boltzmann transport, 4 runs (2 atoms, 3 bands): from 3 s (297 irreducible k-points) to 32 s (2,052 irreducible k-points) on 4 vCPUs (Intel Xeon), summing to 48 s.", "Together these used 11 vCPU-minutes."]}}